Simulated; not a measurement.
{"formula": "CsPb2Br5", "space_group": "I4/mcm", "property": "the elastic constants, and the bulk, shear and Young's moduli, in HSE06", "method": {"name": "small strains in HSE06, starting from the crystal as relaxed in HSE06", "program": "dft", "run_in": "HSE06", "as_run": ["The DFT code strained the relaxed crystal in HSE06. Its stresses are corrected for a coarse k-mesh by runs of r²SCAN."], "by_quantity": ["bulk modulus: HSE06, Hill's mean"], "in_general": "The crystal is relaxed in HSE06, with D3 dispersion if its ground state is in HSE06+D3 or has layers, chains or molecules, and strained slightly along each independent direction, in its magnetic order. Each cell's atoms are relaxed on a coarse k-mesh, and r²SCAN's change of stress on a fine one corrects for that, except in magnetic, correlated or nearly gapless insulators. The moduli are Hill's means at 0 K. The DFT code relaxes the crystal and each strained cell's atoms, and gives the stresses. Our own scripts combine them and fit the constants."}, "notes": ["The DFT code strained the relaxed crystal in HSE06. Its stresses are corrected for a coarse k-mesh by runs of r²SCAN."], "structure": {"cell": {"a": 8.556, "c": 15.998}, "sites": [["Cs", "4a", 0, 0, 0.25], ["Pb", "8h", 0.171, 0.671, 0], ["Br", "4c", 0, 0, 0], ["Br", "16l", 0.1546, 0.6546, 0.3768]], "relaxed_in": "HSE06", "starting_structure": "a calculated one from the Materials Project"}, "values": {"bulk_modulus_in_HSE06_in_GPa": 11, "shear_modulus_in_HSE06_in_GPa": 7, "Young's_modulus_in_HSE06_in_GPa": 18}, "notes_on_the_results": {"notes": ["Elastic constants in GPa (atoms relaxed under strains of about 1%, x along a and y in the plane of a and b): C₁₁ = 25.4, C₁₂ = 15.3, C₁₃ = 5.3, C₃₃ = 12.5, C₄₄ = 6.3, C₆₆ = 13.5.", "A polycrystal, by Hill's mean: bulk modulus 11.5 GPa, shear modulus 7.1 GPa, Young's modulus 17.8 GPa, Poisson's ratio 0.24.", "Held at HSE06's lattice and not its own, and with its atoms relaxed, r²SCAN gives a bulk modulus of 11.7 GPa and a shear modulus of 7.7 GPa."]}, "run_times": {"this_calculation": ["r²SCAN relaxation in a fixed cell for the elastic constants, 5 runs (16 atoms, 32 k-points): from 13 s (3 steps) to 34 s (4 steps) on 16 vCPUs (Intel Xeon), summing to 2.0 min.", "HSE06 relaxation in a fixed cell for the elastic constants, 4 runs (16 atoms, 9 k-points): from 21 s to 34 s (both of those: 3 steps) on 16 vCPUs, summing to 1.7 min.", "r²SCAN single point for the elastic constants, 8 runs (16 atoms): from 6 s (9 k-points) to 12 s (32 k-points) on 4 vCPUs (AMD EPYC), summing to 68 s.", "Together these used 64 vCPU-minutes."]}}